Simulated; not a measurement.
{"formula": "CaNb4Se8", "space_group": "C2/m", "property": "relaxed structure and formation energy", "method": {"name": "r²SCAN", "program": "dft", "known_error": "On compounds other than oxides and halides in our tests, it missed measured formation enthalpies by 0.06 eV per atom and volumes by 1.6% on average. Its competing phases and elements may have used any of our builds. Put on one zero, their energies agreed within 0.13 meV per atom in nine of ten, but about one magnetic run in fifty ended in another state."}, "notes": ["A learned potential took the relaxation's first steps, and DFT finished it. No distortion of lower symmetry was looked for, except any that an order of spins or orbitals brings, so the crystal may be unstable against one.", "The hull is built from a list of measured and predicted phases of these elements, in the same method. Most of those were relaxed by a learned potential and then loosely by DFT, which in a few left the potential's cell as it was.", "In our tests the cohesive energies of 22 transition metals missed by 0.4 eV per atom on average, and a compound carries its elements' errors in proportion.", "A label such as Nb1 counts that element's sites, in the structure's order.", "The formation energy is relative to fcc Ca, bcc Nb and trigonal Se.", "Our list of phases has no other structure of this formula, so none was compared.", "r²SCAN can give a metal moments that are too large, or that the real one lacks, and can choose the wrong order."], "caution": "Some of these results are doubtful; see the notes after them.", "structure": {"cell": {"a": 12.393, "b": 7.221, "c": 9.117, "beta": 128.9}, "sites": [["Ca", "2a", 0, 0, 0], ["Nb", "4h", 0, 0.2981, 0.5], ["Nb", "4i", 0.2774, 0, 0.5049], ["Se", "4i", 0.0012, 0, 0.6861], ["Se", "4i", 0.4605, 0, 0.2349], ["Se", "8j", 0.2296, 0.2556, 0.2745]], "relaxed_in": "r²SCAN", "before_relaxation": {"source": "a calculated one from the Alexandria database", "space_group": "C2/m", "cell": {"a": 12.319, "b": 7.204, "c": 9.187, "beta": 128.43}, "sites": [["Ca", "2a", 0, 0, 0], ["Nb", "4h", 0, 0.297, 0.5], ["Nb", "4i", 0.2708, 0, 0.5008], ["Se", "4i", 0.0066, 0, 0.6904], ["Se", "4i", 0.4637, 0, 0.2389], ["Se", "8j", 0.229, 0.2561, 0.2723]]}}, "values": {"formation_energy_eV_per_atom": -1.172, "energy_above_hull_meV_per_atom": 66, "cohesive_energy_eV_per_atom": 4.87, "band_gap_eV": 0.0, "states_at_fermi_level_per_eV_per_atom": 0.06, "unenhanced_sommerfeld_coefficient_mJ_per_K2_per_mol_of_atoms": 0.14, "density_g_per_cm3": 5.46, "volume_Å3_per_atom": 24.42, "magnetic_order": "antiferromagnetic", "kind_of_order_is_decided_in_this_method": true, "net_moment_μB_per_formula_unit": 0.0, "dimensions_of_bonding": 3, "is_polar": false, "nearest_neighbours_Å": {"Nb–Se": 2.55, "Ca–Se": 2.87}, "neighbours": {"Ca": "6 Se (2 at 2.87 and 4 at 2.97 Å) [CaSe₆ octahedron, angles 76 to 104°]", "Nb1": "6 Se (2 at 2.59, 2 at 2.64 and 2 at 2.73 Å) and 3 Nb (1 at 2.92 and 2 at 3.14 Å) [NbSe₆ octahedron, angles 76 to 112°]", "Nb2": "6 Se (1 at 2.55, 2 at 2.57 and 3 at 2.72 Å) and 2 Nb at 3.14 Å [NbSe₆ octahedron, angles 81 to 105°]", "Se1": "3 Nb (1 at 2.72 and 2 at 2.73 Å) and 1 Ca at 2.87 Å", "Se2": "3 Nb (1 at 2.55 and 2 at 2.59 Å)", "Se3": "3 Nb (1 at 2.57, 1 at 2.64 and 1 at 2.72 Å) and 1 Ca at 2.97 Å"}, "shortest_distances_of_other_pairs_Å": {"Ca–Nb": 3.62}, "lowest_mixture_of_other_formulas": [{"formula": "CaNb3Se6", "space_group": "P6_3/mcm", "share_of_atoms": 0.769, "formation_energy_eV_per_atom": -1.308, "structure_is_by_analogy": true}, {"formula": "NbSe2", "space_group": "P6_3/mmc", "share_of_atoms": 0.231, "formation_energy_eV_per_atom": -1.006, "structure_is_from": "the Materials Project"}], "energy_above_that_mixture_meV_per_atom": 66}, "notes_on_the_results": {"notes": ["The states at the Fermi level are averaged over about 0.1 eV. Its bands overlap so little that this average may be what gives it most of them, so they and the Sommerfeld coefficient are only rough.", "Through its 6 Se, Ca shares faces with 2 Nb, and corners with 12 Nb. Through its 6 Se, Nb1 shares edges with 6 Nb, and corners with 4 Ca. Through its 6 Se, Nb2 shares a face with 1 Ca, edges with 6 Nb, and corners with 2 Ca.", "Any gap is under 0.05 eV, as the valence and conduction bands touch or nearly do. They are at most 0.01 eV apart.", "Its bands, in r²SCAN, touch or overlap only slightly, and that functional can close a real gap."]}, "run_times": {"relaxation_and_ground_state": ["The learned potential PET-MAD, first guess at the structure, which DFT may not use (13 atoms): 26 s on 4 vCPUs (Intel Xeon).", "r²SCAN single point, 2 runs (13 atoms): 20 s (100 k-points, light settings) and 44 s (36 k-points, spin-polarised) on 4 vCPUs (Intel Xeon).", "r²SCAN single point, 27 runs (spin-polarised): from 15 s (26 atoms, 54 k-points, light settings) to 1.8 min (26 atoms, 147 k-points) on 16 vCPUs (Intel Xeon), summing to 16 min.", "r²SCAN relaxation, 2 runs (spin-polarised): 53 s (13 atoms, 5×5×5 k-mesh, 7 steps) and 97 s (26 atoms, 60 k-points, 6 steps) on 16 vCPUs (Intel Xeon).", "r²SCAN single point with band energies, 3 runs (26 atoms, 147 k-points, spin-polarised): from 98 s (bands at 8 k-points) to 3.5 min (bands at 15 k-points) on 16 vCPUs (Intel Xeon), summing to 8.1 min.", "Together these used 7.3 vCPU-hours."]}}